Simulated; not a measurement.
{"material": "amorphous Be₀.₈Y₀.₂O₁.₁ on GaAs", "family": "amorphous insulators on silicon, germanium and other cubic channels", "design": {"channel": "GaAs", "host": "Be", "guest": "Y", "share": 0.2, "nitrogen": 0}, "what": "one cell of amorphous Be₀.₈Y₀.₂O₁.₁", "formula": "Be48Y12O66", "method": "Quenched from the melt with the learned potential PET-MAD, which also gave the vibrations, and relaxed with its cell in r²SCAN (our DFT code). The gap with vibrations is from one snapshot, so its difference from the gap at rest is noisy. A gap is at Γ. It passes over one filled level for every 20 anions, and up to as many empty ones that are spread over fewer than ten atoms. The optical permittivity is from r²SCAN in VASP.", "check_against_measurements": {"summary": "This method failed its check, against internal photoemission from one group on 12 channels and photoemission from seven groups on silicon. Between channels, a change in the insulator's conduction edge over the channel's valence edge was 0.68 eV off (root mean square), where 0.5 was allowed and predicting no change gives 0.70. A change of insulator was 0.69 eV off for electrons, against 0.64, and 0.87 for holes, against 0.92. Without silica, both were about twice as far off as predicting no change. Against internal photoemission, the conduction edges of insulators other than silica lay 0.5 eV too low on silicon, on average, and 0.5 eV too high on germanium. Barriers for holes were 0.7 eV too high on average, and Al₂O₃'s and HfO₂'s on silicon 0.9 to 2.3 eV too high. Nine of the alloy channels weren't compared, SiGe among them. The channel's gap, which the barrier for electrons subtracts, is unchecked, as are the density, the permittivity and the bonds.", "properties": {}}, "caveats": ["By our own rule, a cell is partly crystallised if its cations' strongest Bragg peak is over half a perfect crystal's. Glassy ones have 0.15 to 0.4 of it, and some lie between.", "The hybrid's gaps of these glasses can miss those of real films by about 2 eV either way. Silica's is 9.9 eV against a measured 8.9 (Afanas'ev and Stesmans, 2000)."], "quench_ps": 15.0, "partly_crystallised": false, "density_g_cm3": 3.332, "optical_permittivity_zz": 3.026, "gap_ev": {"r2scan": 5.013, "hse06": 6.111, "dielectric_dependent_pbe0": 7.616, "dielectric_dependent_pbe0_with_vibrations": 7.262}, "cations": {"Be": {"anions_around": 3.521, "median_bond_angstrom": 1.599}, "Y": {"anions_around": 7.167, "median_bond_angstrom": 2.341}}, "largest_force_left_ev_angstrom": 0.041, "structure_from_learned_potential": {"lattice_angstrom": [[10.843, 0.0, 0.0], [0.0, 10.843, 0.0], [0.0, 0.0, 10.843]], "sites_fractional": [["Y", 0.6319, 0.3886, 0.7323], ["O", 0.3016, 0.1476, 0.1061], ["O", 0.0078, 0.3457, 0.8523], ["O", 0.943, 0.7332, 0.6687], ["O", 0.713, 0.4906, 0.5796], ["O", 0.5042, 0.6313, 0.4854], ["O", 0.3089, 0.9994, 0.4623], ["Be", 0.526, 0.1527, 0.2745], ["O", 0.2438, 0.3817, 0.9293], ["Y", 0.3049, 0.8872, 0.2849], ["O", 0.4887, 0.6877, 0.0003], ["O", 0.116, 0.7876, 0.2011], ["O", 0.4637, 0.0706, 0.9456], ["O", 0.1117, 0.5744, 0.2615], ["Be", 0.9622, 0.6079, 0.6076], ["O", 0.3448, 0.6304, 0.6538], ["Be", 0.3021, 0.89, 0.9437], ["Be", 0.1347, 0.2669, 0.4281], ["Be", 0.5664, 0.777, 0.4978], ["Be", 0.9121, 0.6457, 0.7932], ["O", 0.9461, 0.5153, 0.7243], ["Be", 0.7557, 0.1937, 0.5904], ["Be", 0.3348, 0.2688, 0.1665], ["Be", 0.7143, 0.4884, 0.2314], ["Be", 0.1181, 0.4228, 0.225], ["Be", 0.1099, 0.6488, 0.9351], ["Be", 0.9115, 0.0872, 0.1224], ["Y", 0.7023, 0.9939, 0.4147], ["O", 0.0849, 0.1357, 0.4336], ["Be", 0.8529, 0.7842, 0.9262], ["Be", 0.2122, 0.6019, 0.6872], ["Be", 0.2061, 0.4501, 0.0537], ["Y", 0.6713, 0.5933, 0.9694], ["O", 0.9828, 0.7034, 0.9201], ["Be", 0.3285, 0.2856, 0.8631], ["Be", 0.4493, 0.0182, 0.4643], ["Be", 0.7787, 0.8983, 0.1163], ["O", 0.779, 0.7666, 0.0519], ["O", 0.3793, 0.8252, 0.8404], ["O", 0.7904, 0.3579, 0.2557], ["Be", 0.4002, 0.0847, 0.814], ["O", 0.0007, 0.5564, 0.4861], ["Be", 0.2032, 0.6589, 0.1751], ["O", 0.9222, 0.1484, 0.2497], ["Be", 0.4062, 0.0466, 0.0813], ["O", 0.5192, 0.1367, 0.4206], ["Be", 0.4988, 0.803, 0.9137], ["O", 0.5981, 0.8798, 0.8514], ["O", 0.8016, 0.5486, 0.122], ["O", 0.6782, 0.1367, 0.2391], ["Be", 0.6039, 0.0998, 0.6958], ["Be", 0.0426, 0.1026, 0.3057], ["O", 0.18, 0.4625, 0.6788], ["Be", 0.1145, 0.5178, 0.402], ["Be", 0.5619, 0.3381, 0.1367], ["O", 0.828, 0.2802, 0.6927], ["O", 0.2851, 0.7642, 0.4468], ["O", 0.2678, 0.398, 0.1827], ["Y", 0.1928, 0.1019, 0.606], ["Be", 0.2411, 0.4185, 0.5562], ["O", 0.0949, 0.1679, 0.9877], ["Y", 0.7463, 0.8271, 0.6907], ["Be", 0.6056, 0.0087, 0.92], ["Be", 0.103, 0.3095, 0.9584], ["O", 0.478, 0.0269, 0.2065], ["O", 0.1742, 0.6594, 0.8093], ["O", 0.9214, 0.9459, 0.1135], ["Y", 0.849, 0.4145, 0.4505], ["Be", 0.7761, 0.6977, 0.377], ["Be", 0.7958, 0.2138, 0.3004], ["Y", 0.3581, 0.5794, 0.8682], ["O", 0.1827, 0.9588, 0.9315], ["O", 0.7783, 0.6836, 0.8309], ["O", 0.7038, 0.8938, 0.2427], ["Y", 0.8708, 0.3658, 0.0622], ["Be", 0.6158, 0.9876, 0.1809], ["O", 0.3479, 0.681, 0.2131], ["O", 0.7257, 0.7844, 0.4815], ["Be", 0.8312, 0.6823, 0.1543], ["O", 0.4673, 0.3103, 0.8511], ["Be", 0.3409, 0.6432, 0.5018], ["O", 0.3609, 0.8783, 0.075], ["O", 0.1265, 0.0235, 0.2086], ["Be", 0.4917, 0.6486, 0.6545], ["Y", 0.8645, 0.1135, 0.8268], ["O", 0.58, 0.4771, 0.159], ["O", 0.4638, 0.2798, 0.2248], ["Be", 0.0478, 0.9091, 0.1622], ["O", 0.6495, 0.1295, 0.8359], ["Be", 0.6156, 0.5219, 0.4757], ["O", 0.8692, 0.9089, 0.8435], ["O", 0.7372, 0.0379, 0.6313], ["Be", 0.5497, 0.2601, 0.4879], ["O", 0.6046, 0.2264, 0.6162], ["O", 0.8396, 0.1673, 0.0279], ["Be", 0.0269, 0.6922, 0.2673], ["Y", 0.0677, 0.8621, 0.7826], ["O", 0.2386, 0.2851, 0.5231], ["O", 0.0674, 0.397, 0.085], ["O", 0.0534, 0.0735, 0.7578], ["O", 0.523, 0.9015, 0.4362], ["O", 0.1934, 0.9006, 0.6399], ["O", 0.5362, 0.5682, 0.778], ["O", 0.2633, 0.5192, 0.4535], ["Be", 0.5507, 0.2096, 0.921], ["Be", 0.4853, 0.885, 0.7399], ["O", 0.077, 0.3735, 0.3553], ["Be", 0.1499, 0.093, 0.8718], ["Be", 0.702, 0.1464, 0.0841], ["O", 0.277, 0.1602, 0.8067], ["Be", 0.8775, 0.388, 0.7857], ["O", 0.6742, 0.0023, 0.0482], ["O", 0.7889, 0.2091, 0.4499], ["O", 0.4692, 0.0275, 0.7007], ["Be", 0.2691, 0.8734, 0.5301], ["O", 0.2044, 0.6012, 0.0344], ["O", 0.537, 0.3951, 0.4447], ["Y", 0.4218, 0.4839, 0.3047], ["O", 0.6187, 0.257, 0.039], ["Be", 0.0643, 0.4363, 0.7555], ["Be", 0.4064, 0.7427, 0.1021], ["O", 0.5422, 0.7863, 0.6472], ["O", 0.7707, 0.4241, 0.885], ["Be", 0.1711, 0.099, 0.0874], ["O", 0.7135, 0.5651, 0.3586], ["O", 0.8889, 0.7132, 0.2817]]}, "structure_after_r2scan": {"lattice_angstrom": [[10.896, 0.013, 0.134], [0.013, 10.71, 0.093], [0.134, 0.093, 10.914]], "sites_fractional": [["Y", 0.6338, 0.3889, 0.7326], ["O", 0.303, 0.1484, 0.11], ["O", 0.0067, 0.3469, 0.8575], ["O", 0.9442, 0.7335, 0.6677], ["O", 0.712, 0.4909, 0.5747], ["O", 0.5055, 0.6333, 0.487], ["O", 0.3106, 0.0013, 0.4618], ["Be", 0.5264, 0.153, 0.2753], ["O", 0.2434, 0.3832, 0.9296], ["Y", 0.3035, 0.8888, 0.2855], ["O", 0.4868, 0.6846, 0.0017], ["O", 0.1168, 0.7884, 0.2002], ["O", 0.4643, 0.0717, 0.9464], ["O", 0.1121, 0.5736, 0.2619], ["Be", 0.9628, 0.6081, 0.6053], ["O", 0.3453, 0.6289, 0.6536], ["Be", 0.3003, 0.8863, 0.9441], ["Be", 0.1321, 0.2628, 0.4306], ["Be", 0.5693, 0.7778, 0.4991], ["Be", 0.9115, 0.644, 0.7917], ["O", 0.945, 0.5133, 0.7225], ["Be", 0.7565, 0.1929, 0.5895], ["Be", 0.3361, 0.2701, 0.1687], ["Be", 0.7152, 0.4889, 0.2291], ["Be", 0.1186, 0.4219, 0.2263], ["Be", 0.1088, 0.6476, 0.9362], ["Be", 0.9122, 0.0886, 0.1239], ["Y", 0.704, 0.9958, 0.413], ["O", 0.08, 0.1307, 0.4389], ["Be", 0.8494, 0.7823, 0.9236], ["Be", 0.2134, 0.5997, 0.689], ["Be", 0.2066, 0.4517, 0.0545], ["Y", 0.6692, 0.5917, 0.9707], ["O", 0.9797, 0.698, 0.9191], ["Be", 0.3275, 0.2852, 0.8646], ["Be", 0.4504, 0.0184, 0.4619], ["Be", 0.7801, 0.8994, 0.1147], ["O", 0.7767, 0.7686, 0.05], ["O", 0.3797, 0.8213, 0.8421], ["O", 0.7931, 0.3597, 0.253], ["Be", 0.4017, 0.0862, 0.816], ["O", 0.0002, 0.5585, 0.4833], ["Be", 0.2033, 0.6599, 0.1749], ["O", 0.9189, 0.1436, 0.2532], ["Be", 0.4073, 0.0456, 0.0824], ["O", 0.5211, 0.1384, 0.421], ["Be", 0.497, 0.8031, 0.9163], ["O", 0.5975, 0.8791, 0.8528], ["O", 0.8028, 0.5493, 0.1174], ["O", 0.6769, 0.1401, 0.2375], ["Be", 0.6045, 0.1, 0.6958], ["Be", 0.038, 0.1009, 0.3116], ["O", 0.1781, 0.4607, 0.6773], ["Be", 0.1159, 0.5177, 0.4023], ["Be", 0.563, 0.3373, 0.1379], ["O", 0.8313, 0.279, 0.691], ["O", 0.2865, 0.7644, 0.447], ["O", 0.2692, 0.4002, 0.1813], ["Y", 0.1937, 0.1008, 0.6099], ["Be", 0.2398, 0.4173, 0.5554], ["O", 0.0978, 0.167, 0.9928], ["Y", 0.7474, 0.8268, 0.6885], ["Be", 0.606, 0.0085, 0.9204], ["Be", 0.1055, 0.3102, 0.9601], ["O", 0.4781, 0.0254, 0.2078], ["O", 0.1735, 0.6562, 0.8099], ["O", 0.9236, 0.9464, 0.1111], ["Y", 0.8489, 0.4167, 0.4452], ["Be", 0.7737, 0.7012, 0.3712], ["Be", 0.794, 0.2162, 0.2987], ["Y", 0.3584, 0.5812, 0.8667], ["O", 0.1799, 0.9502, 0.9302], ["O", 0.7782, 0.6826, 0.8308], ["O", 0.7049, 0.8934, 0.2426], ["Y", 0.8747, 0.3696, 0.0567], ["Be", 0.6151, 0.9846, 0.1807], ["O", 0.3459, 0.6803, 0.2145], ["O", 0.7281, 0.7855, 0.4799], ["Be", 0.8321, 0.6834, 0.1496], ["O", 0.4658, 0.3102, 0.8514], ["Be", 0.3431, 0.6428, 0.5027], ["O", 0.3613, 0.8796, 0.0736], ["O", 0.1243, 0.0251, 0.213], ["Be", 0.4923, 0.6482, 0.653], ["Y", 0.8642, 0.1142, 0.8291], ["O", 0.5826, 0.4772, 0.1586], ["O", 0.4626, 0.2805, 0.2266], ["Be", 0.0489, 0.9106, 0.1606], ["O", 0.6499, 0.131, 0.8346], ["Be", 0.6147, 0.523, 0.4722], ["O", 0.8667, 0.9088, 0.8416], ["O", 0.7358, 0.0374, 0.629], ["Be", 0.5534, 0.2612, 0.4874], ["O", 0.6059, 0.2285, 0.6157], ["O", 0.8399, 0.1695, 0.0303], ["Be", 0.0262, 0.6918, 0.266], ["Y", 0.0656, 0.8606, 0.7838], ["O", 0.2352, 0.2831, 0.5217], ["O", 0.0695, 0.3968, 0.0878], ["O", 0.0549, 0.075, 0.764], ["O", 0.5252, 0.9018, 0.4369], ["O", 0.1934, 0.8974, 0.6399], ["O", 0.5361, 0.5678, 0.7759], ["O", 0.2639, 0.5195, 0.4531], ["Be", 0.5488, 0.2095, 0.9218], ["Be", 0.4868, 0.8844, 0.7411], ["O", 0.0773, 0.371, 0.357], ["Be", 0.1502, 0.0894, 0.8768], ["Be", 0.7011, 0.1482, 0.0841], ["O", 0.2773, 0.159, 0.81], ["Be", 0.8769, 0.3874, 0.7844], ["O", 0.674, 0.0033, 0.0476], ["O", 0.786, 0.2115, 0.4482], ["O", 0.4701, 0.0287, 0.7034], ["Be", 0.2703, 0.8738, 0.5295], ["O", 0.2046, 0.6046, 0.0348], ["O", 0.5379, 0.3965, 0.4413], ["Y", 0.4221, 0.4849, 0.3037], ["O", 0.6155, 0.2572, 0.0372], ["Be", 0.063, 0.4364, 0.7562], ["Be", 0.4046, 0.7416, 0.1023], ["O", 0.5446, 0.7868, 0.6481], ["O", 0.7701, 0.4228, 0.8833], ["Be", 0.171, 0.1069, 0.0972], ["O", 0.7115, 0.5678, 0.3536], ["O", 0.8886, 0.7127, 0.2754]]}, "run_times": ["r²SCAN and HSE06 on the channel's crystal in our DFT code (8 atoms): 46 s on 16 vCPUs (Intel Xeon).", "melt, quench and vibrations of the glass with PET-MAD, 6 runs (126 atoms): 1,318 to 4,659 s each on 4 vCPUs (AMD EPYC, Intel Xeon).", "r²SCAN relaxation of the glass in our DFT code, 6 runs (126 atoms): 101 to 212 s each on 16 vCPUs (AMD EPYC, Intel Xeon).", "levels of the glass in our DFT code, once with HSE06 and twice with dielectric-dependent PBE0, 6 runs (126 atoms): 163 to 293 s each on 16 vCPUs (AMD EPYC, Intel Xeon).", "melt and quench of the insulator on the channel with PET-MAD, 10 runs (268 atoms): 746 to 2,646 s each on 16 vCPUs (AMD EPYC, Intel Xeon).", "r²SCAN relaxation of the stack in our DFT code, 10 runs (268 atoms): 151 to 415 s each on 16 vCPUs (AMD EPYC, Intel Xeon)."]}